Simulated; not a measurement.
{"series": "A molecule breaks one of a surface atom's bonds (the etchant: X₂; the proton's relay: none; the surface: Si₀.₅Ge₀.₅(100)-(2×1), with one X on each dimer atom; the site: atom 49, (*Ge)(*GeX)(*Si)SiX; the bond: to *GeX (a dimer bond); the atom's end groups: X; the atom's bonds to the solid: 3)", "what_changes": "the halogen X", "about": "These values are gathered from the members' own records, and the series may have further members that aren't given here. A pair of members is compared in the methods that have both. The methods disagree on it if two put it in opposite orders, each by more than any stated margin, and it's otherwise too close to tell if one is within that margin. Signs are counted likewise. A percentage is null where the mean size is within the margin. Agreement between methods doesn't show that they're right.", "quantities": [{"quantity": "the adsorption energy, in eV", "methods_and_checks": [{"for": ["F"], "about": "Plane-wave PAW DFT on slabs in the DFT code, with no zero-point terms. A learned potential proposed the structures, r²SCAN+rVV10 converged them, and any other method is a single point on those. Where 17 saddles from the same search were set against experiments, mostly for small molecules on silicon and metals, r²SCAN+rVV10's energy from the gas was off by 0.38 eV on average (70% of their mean size), and too low in 16. Against seven measured activation energies of eliminations from silanes, halodisilanes and germanes in the gas, r²SCAN+rVV10 with zero-point terms was off by 0.18 eV on average (8%), and missed our mark on the changes between like reactions (0.28 eV off, or about 100% of their mean size). On those molecules ωB97M-V (7%) and CCSD(T) (5%) met our marks. The highest step of one atom's removal didn't predict the measured activation energies of eight whole etches of Si and SiO₂, and missed our mark. Three of those, all by halogens or their atoms, had a stage for which no path to a stable product was found, and the other five were off by 0.8 eV on average (about 80%). RPBE has no dispersion term, so can put a state that dispersion binds, as it does a large adsorbed molecule, far too high. The methods' agreement is therefore also counted without it."}, {"for": ["Cl"], "about": "Plane-wave PAW DFT on slabs in the DFT code, with no zero-point terms. A learned potential proposed the structures, r²SCAN+rVV10 converged them, and any other method is a single point on those. Where 17 saddles from the same search were set against experiments, mostly for small molecules on silicon and metals, r²SCAN+rVV10's energy from the gas was off by 0.38 eV on average (70% of their mean size), and too low in 16. Against seven measured activation energies of eliminations from silanes, halodisilanes and germanes in the gas, r²SCAN+rVV10 with zero-point terms was off by 0.18 eV on average (8%), and missed our mark on the changes between like reactions (0.28 eV off, or about 100% of their mean size). On those molecules ωB97M-V (7%) and CCSD(T) (5%) met our marks. The highest step of one atom's removal didn't predict the measured activation energies of eight whole etches of Si and SiO₂, and missed our mark. Three of those, all by halogens or their atoms, had a stage for which no path to a stable product was found, and the other five were off by 0.8 eV on average (about 80%). RPBE has no dispersion term, so can put a state that dispersion binds, as it does a large adsorbed molecule, far too high. The methods' agreement is therefore also counted without it. A value “on a cluster” is a hybrid's on the slab, corrected to the named method on a cluster that is cut from it, and so isn't independent of that hybrid's."}], "members": [{"member": "F", "note": "Its own record lists a doubt. A search for the etchant's first reaction there has a record of its own.", "r²SCAN+rVV10": -0.29, "HSE06-D3(BJ)": -0.06, "rev-vdW-DF2": -0.2, "RPBE": 0.15}]}, {"quantity": "the reaction energy, in eV", "methods_and_checks": [{"for": ["F"], "about": "Plane-wave PAW DFT on slabs in the DFT code, with no zero-point terms. A learned potential proposed the structures, r²SCAN+rVV10 converged them, and any other method is a single point on those. Where 17 saddles from the same search were set against experiments, mostly for small molecules on silicon and metals, r²SCAN+rVV10's energy from the gas was off by 0.38 eV on average (70% of their mean size), and too low in 16. Against seven measured activation energies of eliminations from silanes, halodisilanes and germanes in the gas, r²SCAN+rVV10 with zero-point terms was off by 0.18 eV on average (8%), and missed our mark on the changes between like reactions (0.28 eV off, or about 100% of their mean size). On those molecules ωB97M-V (7%) and CCSD(T) (5%) met our marks. The highest step of one atom's removal didn't predict the measured activation energies of eight whole etches of Si and SiO₂, and missed our mark. Three of those, all by halogens or their atoms, had a stage for which no path to a stable product was found, and the other five were off by 0.8 eV on average (about 80%). RPBE has no dispersion term, so can put a state that dispersion binds, as it does a large adsorbed molecule, far too high. The methods' agreement is therefore also counted without it."}, {"for": ["Cl"], "about": "Plane-wave PAW DFT on slabs in the DFT code, with no zero-point terms. A learned potential proposed the structures, r²SCAN+rVV10 converged them, and any other method is a single point on those. Where 17 saddles from the same search were set against experiments, mostly for small molecules on silicon and metals, r²SCAN+rVV10's energy from the gas was off by 0.38 eV on average (70% of their mean size), and too low in 16. Against seven measured activation energies of eliminations from silanes, halodisilanes and germanes in the gas, r²SCAN+rVV10 with zero-point terms was off by 0.18 eV on average (8%), and missed our mark on the changes between like reactions (0.28 eV off, or about 100% of their mean size). On those molecules ωB97M-V (7%) and CCSD(T) (5%) met our marks. The highest step of one atom's removal didn't predict the measured activation energies of eight whole etches of Si and SiO₂, and missed our mark. Three of those, all by halogens or their atoms, had a stage for which no path to a stable product was found, and the other five were off by 0.8 eV on average (about 80%). RPBE has no dispersion term, so can put a state that dispersion binds, as it does a large adsorbed molecule, far too high. The methods' agreement is therefore also counted without it. A value “on a cluster” is a hybrid's on the slab, corrected to the named method on a cluster that is cut from it, and so isn't independent of that hybrid's."}], "members": [{"member": "F", "note": "Its own record lists a doubt. A search for the etchant's first reaction there has a record of its own.", "r²SCAN+rVV10": -7.78, "HSE06-D3(BJ)": -7.49, "rev-vdW-DF2": -7.29, "RPBE": -6.59, "ωB97M-V": -7.87}]}]}